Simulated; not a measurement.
{"formula": "LaRhPtIn", "space_group": "P-3m1", "property": "Bader charges", "method": {"name": "r²SCAN, with Bader's analysis of the density", "program": "our DFT code", "known_error": "In our tests on over 100 crystals, our DFT code's and VASP's mean charges of an element differed by 0.01 e in the median, and by about 0.3 e at most, in perchlorates, where our DFT code's match a calculation with all the electrons."}, "notes": ["Sites are numbered by element in the order of the structure's list, and are given only where an element's atoms differ by 0.05 e or more.", "A Bader charge is not an oxidation state: in a salt it's usually smaller, and in an alloy it also counts how the atoms share the space.", "Our own script averages the atoms' charges, and gives any maximum of the density on a bond between two like atoms of a non-metal or metalloid to those atoms.", "Electrons between the atoms, as in an electride, count as an atom's unless the density has a maximum there.", "The values leave out spin–orbit coupling."], "values": {"mean_charges_e": {"La": 1.54, "Rh": -0.86, "Pt": -1.13, "In": 0.44}, "charges_of_unlike_sites_e": {"In1": 0.24, "In2": 0.64}, "mean_basin_volumes_Å3": {"La": 20.9, "Rh": 21.2, "Pt": 24.3, "In": 19.5}}, "structure": {"cell": {"a": 4.594, "c": 9.402}, "sites": [["La", "2d", "1/3", "2/3", 0.2426], ["Rh", "2d", "1/3", "2/3", 0.9245], ["Pt", "2d", "1/3", "2/3", 0.5814], ["In", "1a", 0, 0, 0], ["In", "1b", 0, 0, 0.5]], "relaxed_in": "r²SCAN", "starting_structure": "a calculated one from the Open Quantum Materials Database"}, "ground_state": {"method": "r²SCAN", "program": "our DFT code", "energy_above_hull_meV_per_atom": 68, "magnetic_order": "none"}, "run_times": {"this_property": ["Our DFT code, r²SCAN single point with Bader charges (8 atoms, 576 k-points): 31 s on 4 vCPUs (Intel Xeon)."]}}